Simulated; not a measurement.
{"formula": "Zr3NiIr2In2Al", "space_group": "Amm2", "property": "Mössbauer parameters", "of": {"nucleus": "193Ir"}, "method": {"name": "r²SCAN", "program": "dft", "known_error": "These runs use's own PAW data, which differ from the ground state's."}, "notes": ["Spin–orbit coupling is left out, which can move the gradients at and beside Ir and In. In our tests it moved some heavy elements' by next to nothing, and Bi's in Bi₂Se₃ by over half."], "values": {"sites": {"Ir": {"isomer_shift_mm_per_s": 1.41, "quadrupole_splitting_mm_per_s": 6.48, "Vzz_1e21_V_per_m2": 41.2, "asymmetry": 0.34, "Vzz_axis": "along a"}}}, "structure": {"cell": {"a": 3.37, "b": 12.903, "c": 7.427}, "sites": [["Zr", "2a", 0, 0, 0], ["Zr", "4d", 0, 0.1963, 0.384], ["Ni", "2a", 0, 0, 0.5613], ["Ir", "4e", 0.5, 0.1624, 0.0986], ["In", "4e", 0.5, 0.127, 0.7174], ["Al", "2b", 0.5, 0, 0.3293]], "relaxed_in": "r²SCAN", "starting_structure": "a calculated one from the Open Quantum Materials Database"}, "ground_state": {"method": "r²SCAN", "program": "dft", "energy_above_hull_meV_per_atom": 0, "magnetic_order": "none"}, "notes_on_the_results": {"notes": ["The parameters are for atoms at rest. Velocities are for the γ ray of 73 keV. The splitting has the sign of eQVzz, for the ground level's tabulated quadrupole moment Q of +751 mb (Stone, IAEA, INDC(NDS)-0833, 2021).", "By Löwdin's projections in the DFT code, Ir's d orbitals hold 8.02 electrons, and dxy + dx²−y² − (dxz + dyz)/2 − dz² is +0.06, with z along the axis of Vzz. These counts move charge from anions to cations, so they compare only between sites with like neighbours, and to about 0.03 electron. A positive imbalance makes Vzz more positive, but uneven p orbitals, which aren't counted, often outweigh it.", "The isomer shift is against Ir metal, from the density at the nucleus by a straight line that is fitted to the measured shifts of 7 sites. So few sites make the known error itself unsure, and five of them are complex ions, which we calculated in salts of our own choice."]}, "run_times": {"this_property": ["r²SCAN single point with electric field gradients (9 atoms, 2,496 k-points): 4.6 min on 4 vCPUs (Intel Xeon).", "r²SCAN single point with electric field gradients on a coarser k-mesh as a check (9 atoms, 1,200 k-points): 60 s on 4 vCPUs (Intel Xeon).", "r²SCAN single point (9 atoms, 600 k-points): 90 s on 4 vCPUs (Intel Xeon).", "Together these used 28 vCPU-minutes."]}}